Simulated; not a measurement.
{"material": "amorphous SiO₂/largely crystalline HfO₂ with an oxide layer of 75% Mo and 25% Te", "family": "dipole layers between amorphous silica and largely crystalline hafnia", "design": {"dopant": "Te", "codopant": "Mo", "share": 75}, "added_cations_1e14_per_cm2": {"Mo": 5.44, "Te": 1.81}, "method": "Learned potentials made this structure. NEP89 quenched the two films, and PET-MAD relaxed them, and then, with every mass set to 25 u, melted the middle of the stack at 5000 K, held it at 3200 K for 4.5 ps, cooled it to 1400 K in 9 ps and then to 100 K, and relaxed it. r²SCAN at 500 eV (PAW, Γ point, dipole correction) then relaxed it for up to 12 steps, towards 0.12 eV/Å. Atoms tagged 0 stayed where the potentials put them, and those tagged 2 moved as one body. The undoped stacks' and crystalline oxides' values were calculated beforehand in the DFT code, with the same PAW files. A threshold shift is the vacuum step of a blank, which is the same stack with a layer of HfO₂, less this stack's.", "check_against_measurements": "This method missed its check: for six elements, differences between mean shifts were 0.32 V off, where 0.25 was allowed and predicting no change gives 0.44. That supports a large change's direction, and not its size. The other quantities are unchecked. No measured shift was compared for Mo. No measured shift was compared for Te.", "limits": "There is no silicon channel, gate metal or fixed charge, and the layer was put at the interface by hand. The potentials have no explicit long-range electrostatics. PET-MAD's energies favour large dipoles more than r²SCAN's do, so it probably exaggerates differences between layers. The slab's free faces can set its gap. The melt's height is fixed by an assumed volume for each oxide, which the added thickness mostly repeats.", "note": "This is one small glass. Its step scatters from glass to glass by 0.6 to 1.2 V, depending on the layer, so only the mean of many is a prediction. A state's shares are as the DFT code divides it among the atoms, and another division would give other shares.", "zero_of_the_shifts": "The blank only adds HfO₂ to HfO₂, which should shift nothing, yet its vacuum step lies 0.26 ± 0.05 V from that of the stack with no layer, for an unknown cause. So the zero of these shifts is unsure by about that much, and those from the blank were mostly more negative than the measured ones.", "threshold_shift_of_all_cells_V": {"mean": -0.479, "standard_error": 0.072, "cells": 123, "mean_from_the_stack_with_no_layer": -0.195}, "r2SCAN": {"vacuum_step_hafnia_less_silica_eV": -2.648, "slab_gap_eV": 0.467, "highest_filled_state_shares": {"O": 0.95, "Si": 0.05, "Hf": 0.0, "Mo": 0.0, "Te": 0.0}, "lowest_empty_state_shares": {"O": 0.38, "Si": 0.01, "Hf": 0.03, "Mo": 0.58, "Te": 0.0}, "threshold_shift_V": 1.022, "largest_force_left_eV_per_angstrom": 0.084, "dopants": {"Mo": {"effective_coordination_number": 4.05, "oxygen_bond_angstrom": 1.784, "share_of_its_oxygens_on_Si": 0.2, "share_of_its_oxygens_on_Hf": 0.48}, "Te": {"effective_coordination_number": 3.28, "oxygen_bond_angstrom": 1.91, "share_of_its_oxygens_on_Si": 0.86, "share_of_its_oxygens_on_Hf": 0.14}}, "Si_O_Si_bridges": 42, "oxygens_on_one_Si": 13, "O_O_bonds": 0}, "structure_from_the_learned_potentials": {"cell_angstrom": [10.5, 10.5, 31.0], "elements": "O Si O O O O O O O O O O O Si Si Si O O Si Si O O O O Si Si O Si Si O Si O Si O O O O Si O Si Si O O O Si O O O O O Si O O O O O O O Si O Si O Si O O Si Si Si Si O O O O Hf O O O Hf O O O Hf O O Hf O O Hf Hf O O Hf O O O O Hf O O O O Hf Hf O Hf O Hf Hf O Hf O O O Hf O O Hf O O Hf O O O Hf Hf O Hf O O O O Hf Hf O O Hf O O O O O Hf O O Mo Te O O Mo O O O Mo O O O Mo O O O Mo O Mo O O O Te O O O O O O O", "tags": "100110001110111100110010000011100110110001111101011010011110000111001100121121222111221122211111122121222221211212221121221121112212211221112221111111111111111111111111111111", "positions_angstrom": [[6.589, 1.033, 12.568], [8.002, 7.991, 6.263], [7.133, 3.147, 7.634], [7.898, 6.525, 9.591], [5.201, 4.052, 12.328], [8.863, 3.274, 5.726], [6.727, 7.056, 5.876], [1.797, 2.548, 8.713], [2.79, 4.74, 13.625], [6.085, 5.741, 13.988], [2.771, 6.678, 11.067], [3.029, 1.208, 6.799], [7.026, 7.358, 17.907], [5.914, 1.165, 11.062], [10.212, 1.734, 12.183], [5.929, 4.518, 15.057], [7.755, 9.486, 5.601], [6.931, 1.698, 5.377], [6.258, 5.305, 12.389], [2.546, 8.178, 11.58], [6.109, 5.636, 8.009], [7.339, 0.576, 7.737], [0.07, 2.5, 10.799], [2.779, 5.827, 8.615], [5.842, 5.8, 6.422], [6.678, 1.872, 8.504], [9.803, 2.257, 8.182], [6.895, 0.259, 6.179], [4.804, 9.171, 9.74], [7.228, 3.553, 14.803], [1.565, 8.342, 14.44], [10.271, 7.116, 8.394], [10.006, 3.238, 6.863], [1.096, 8.788, 11.196], [6.306, 6.519, 11.406], [5.298, 10.439, 6.181], [4.915, 5.283, 9.996], [8.376, 3.773, 13.627], [10.113, 4.796, 7.309], [2.876, 5.554, 7.015], [8.895, 7.682, 9.052], [6.948, 2.005, 10.098], [9.075, 2.42, 13.112], [5.883, 10.196, 10.392], [3.018, 4.224, 15.132], [9.833, 0.202, 11.846], [8.03, 8.326, 7.848], [2.752, 4.141, 10.777], [1.516, 6.285, 6.43], [5.287, 9.667, 14.305], [10.434, 9.747, 10.651], [4.183, 9.732, 8.347], [7.7, 4.514, 12.37], [0.881, 2.665, 6.214], [4.234, 6.1, 6.291], [9.241, 8.81, 10.152], [7.666, 0.294, 15.531], [3.665, 9.097, 10.897], [3.353, 5.529, 10.083], [3.01, 3.944, 6.821], [10.464, 6.344, 6.97], [6.355, 4.455, 5.607], [4.367, 0.51, 7.384], [0.263, 7.398, 14.035], [0.491, 0.284, 9.517], [6.203, 6.336, 9.58], [2.219, 2.569, 7.133], [7.271, 3.165, 6.021], [0.42, 1.9, 9.307], [5.472, 7.791, 9.352], [9.401, 7.14, 5.964], [5.075, 1.674, 8.287], [2.246, 9.558, 20.714], [9.155, 10.124, 25.195], [4.054, 2.001, 21.805], [0.276, 2.021, 21.916], [5.655, 8.661, 23.802], [9.274, 6.064, 21.461], [2.155, 0.884, 23.615], [2.156, 3.409, 23.803], [7.406, 0.918, 25.571], [7.225, 8.626, 20.284], [9.477, 4.736, 19.702], [5.767, 5.362, 16.454], [7.404, 7.542, 24.091], [3.903, 6.169, 25.563], [3.84, 7.33, 21.896], [4.019, 3.275, 20.247], [2.156, 10.126, 25.196], [3.906, 8.977, 25.623], [9.153, 0.878, 23.612], [5.764, 0.888, 21.526], [7.419, 2.09, 22.007], [9.887, 9.876, 20.464], [2.411, 6.82, 19.69], [7.406, 7.304, 21.959], [7.506, 3.468, 19.677], [3.905, 0.918, 25.566], [2.155, 8.659, 23.804], [9.438, 0.211, 17.699], [5.656, 6.135, 23.61], [2.092, 5.836, 21.472], [3.905, 2.294, 24.096], [9.155, 3.404, 23.807], [5.655, 4.878, 25.192], [7.402, 3.728, 25.621], [3.904, 7.545, 24.093], [0.349, 3.241, 20.333], [7.404, 8.976, 25.618], [2.132, 6.74, 17.463], [7.471, 4.905, 18.234], [0.406, 3.725, 25.621], [5.277, 4.799, 19.418], [5.656, 10.127, 25.195], [9.157, 8.656, 23.803], [0.402, 6.166, 25.571], [9.064, 0.931, 21.571], [3.988, 4.769, 21.678], [9.158, 6.128, 23.61], [3.797, 8.322, 20.097], [2.149, 6.133, 23.613], [3.906, 3.728, 25.621], [0.389, 5.978, 17.722], [9.01, 6.213, 18.118], [0.405, 7.539, 24.097], [8.835, 6.813, 16.1], [5.681, 5.882, 21.563], [0.429, 7.173, 21.899], [0.406, 8.975, 25.623], [7.404, 6.169, 25.563], [5.693, 7.213, 20.001], [2.155, 4.877, 25.194], [7.404, 2.291, 24.097], [0.369, 4.692, 21.757], [2.159, 4.046, 20.024], [0.406, 2.29, 24.095], [5.655, 3.411, 23.801], [3.739, 9.779, 18.498], [1.052, 9.907, 14.54], [7.528, 10.082, 21.578], [5.658, 0.885, 23.614], [9.155, 4.876, 25.195], [0.403, 0.916, 25.567], [7.347, 4.793, 21.255], [1.257, 1.233, 14.957], [3.495, 3.239, 12.255], [2.613, 0.544, 16.231], [1.048, 1.706, 13.147], [5.782, 6.126, 18.096], [9.053, 2.195, 19.962], [7.116, 9.982, 18.684], [7.759, 8.985, 13.391], [7.807, 0.558, 17.403], [4.449, 1.815, 11.174], [5.254, 9.618, 20.726], [5.449, 0.765, 16.84], [3.871, 0.735, 17.505], [2.604, 8.222, 13.212], [2.125, 2.845, 15.299], [1.145, 1.28, 19.255], [6.809, 10.285, 13.941], [7.58, 2.246, 17.804], [0.95, 10.04, 19.584], [10.295, 1.585, 15.661], [2.778, 5.185, 16.39], [4.248, 7.079, 17.948], [9.023, 6.71, 14.266], [2.12, 7.888, 15.86], [4.58, 3.636, 15.112], [1.096, 8.896, 18.277], [9.5, 4.812, 14.253], [3.632, 2.226, 18.438], [5.872, 2.244, 19.972], [8.837, 7.329, 19.802]]}, "structure_after_r2SCAN": {"cell_angstrom": [10.5, 10.5, 31.0], "elements": "O Si O O O O O O O O O O O Si Si Si O O Si Si O O O O Si Si O Si Si O Si O Si O O O O Si O Si Si O O O Si O O O O O Si O O O O O O O Si O Si O Si O O Si Si Si Si O O O O Hf O O O Hf O O O Hf O O Hf O O Hf Hf O O Hf O O O O Hf O O O O Hf Hf O Hf O Hf Hf O Hf O O O Hf O O Hf O O Hf O O O Hf Hf O Hf O O O O Hf Hf O O Hf O O O O O Hf O O Mo Te O O Mo O O O Mo O O O Mo O O O Mo O Mo O O O Te O O O O O O O", "tags": "100110001110111100110010000011100110110001111101011010011110000111001100121121222111221122211111122121222221211212221121221121112212211221112221111111111111111111111111111111", "positions_angstrom": [[6.748, 0.91, 12.544], [8.002, 7.991, 6.263], [7.133, 3.147, 7.634], [7.921, 6.509, 9.584], [5.457, 3.922, 12.25], [8.863, 3.274, 5.726], [6.727, 7.056, 5.876], [1.797, 2.548, 8.713], [3.156, 4.777, 13.618], [6.233, 5.648, 13.971], [2.803, 6.646, 11.063], [3.029, 1.208, 6.799], [7.456, 7.269, 17.899], [6.025, 1.086, 11.055], [10.366, 1.678, 12.173], [6.185, 4.429, 15.036], [7.755, 9.486, 5.601], [6.931, 1.698, 5.377], [6.429, 5.245, 12.368], [2.614, 8.163, 11.536], [6.109, 5.636, 8.009], [7.339, 0.576, 7.737], [0.147, 2.467, 10.798], [2.779, 5.827, 8.615], [5.842, 5.8, 6.422], [6.678, 1.872, 8.504], [9.803, 2.257, 8.182], [6.895, 0.259, 6.179], [4.848, 9.156, 9.705], [7.512, 3.516, 14.794], [1.835, 8.347, 14.443], [10.271, 7.116, 8.394], [10.006, 3.238, 6.863], [1.145, 8.744, 11.18], [6.369, 6.463, 11.4], [5.298, 10.439, 6.181], [4.947, 5.264, 9.996], [8.624, 3.768, 13.603], [10.113, 4.796, 7.309], [2.876, 5.554, 7.015], [8.895, 7.682, 9.052], [7.001, 1.976, 10.091], [9.263, 2.384, 13.121], [5.966, 10.136, 10.363], [3.332, 4.202, 15.101], [9.948, 0.152, 11.874], [8.03, 8.326, 7.848], [2.869, 4.09, 10.791], [1.516, 6.285, 6.43], [5.581, 9.564, 14.397], [10.489, 9.711, 10.632], [4.183, 9.732, 8.347], [7.932, 4.553, 12.384], [0.881, 2.665, 6.214], [4.234, 6.1, 6.291], [9.263, 8.804, 10.157], [8.032, 0.167, 15.443], [3.704, 9.098, 10.848], [3.387, 5.503, 10.068], [3.01, 3.944, 6.821], [10.464, 6.344, 6.97], [6.355, 4.455, 5.607], [4.367, 0.51, 7.384], [0.554, 7.36, 14.085], [0.514, 0.261, 9.498], [6.229, 6.315, 9.567], [2.219, 2.569, 7.133], [7.271, 3.165, 6.021], [0.431, 1.879, 9.284], [5.492, 7.763, 9.347], [9.401, 7.14, 5.964], [5.075, 1.674, 8.287], [2.693, 9.49, 20.702], [9.633, 10.026, 25.145], [4.529, 1.915, 21.769], [0.75, 1.94, 21.862], [6.133, 8.563, 23.752], [9.746, 5.981, 21.408], [2.633, 0.786, 23.565], [2.634, 3.311, 23.754], [7.884, 0.82, 25.521], [7.673, 8.528, 20.199], [9.927, 4.645, 19.659], [6.145, 5.251, 16.452], [7.882, 7.444, 24.042], [4.381, 6.07, 25.513], [4.304, 7.256, 21.86], [4.489, 3.185, 20.22], [2.633, 10.028, 25.147], [4.384, 8.878, 25.573], [9.631, 0.78, 23.562], [6.246, 0.81, 21.479], [7.906, 1.996, 21.966], [10.364, 9.8, 20.395], [2.88, 6.754, 19.66], [7.862, 7.227, 21.904], [7.989, 3.378, 19.604], [4.383, 0.82, 25.517], [2.633, 8.561, 23.754], [9.866, 0.085, 17.581], [6.134, 6.037, 23.56], [2.566, 5.741, 21.422], [4.383, 2.195, 24.046], [9.633, 3.306, 23.757], [6.133, 4.78, 25.142], [7.88, 3.63, 25.572], [4.382, 7.447, 24.044], [0.818, 3.156, 20.276], [7.882, 8.878, 25.569], [2.537, 6.738, 17.424], [7.921, 4.811, 18.174], [0.884, 3.627, 25.572], [5.723, 4.731, 19.382], [6.134, 10.029, 25.145], [9.635, 8.557, 23.754], [0.88, 6.068, 25.522], [9.543, 0.844, 21.521], [4.464, 4.683, 21.648], [9.636, 6.03, 23.561], [4.248, 8.267, 20.078], [2.627, 6.035, 23.563], [4.384, 3.63, 25.572], [0.829, 5.916, 17.719], [9.447, 6.13, 18.08], [0.882, 7.441, 24.047], [9.221, 6.744, 16.101], [6.15, 5.803, 21.513], [0.894, 7.086, 21.847], [0.884, 8.877, 25.573], [7.882, 6.071, 25.513], [6.119, 7.14, 19.958], [2.633, 4.779, 25.145], [7.882, 2.193, 24.047], [0.834, 4.608, 21.702], [2.632, 3.965, 19.995], [0.883, 2.192, 24.046], [6.133, 3.312, 23.751], [4.088, 9.699, 18.43], [1.297, 9.896, 14.631], [7.996, 10.01, 21.46], [6.136, 0.786, 23.565], [9.633, 4.778, 25.146], [0.881, 0.818, 25.517], [7.801, 4.707, 21.195], [1.514, 1.245, 14.925], [3.7, 3.21, 12.23], [3.002, 0.603, 16.141], [1.226, 1.632, 13.116], [6.196, 6.047, 18.063], [9.527, 2.102, 19.913], [7.542, 9.862, 18.583], [7.938, 8.833, 13.294], [8.235, 0.443, 17.306], [4.556, 1.714, 11.215], [5.701, 9.562, 20.656], [5.843, 0.676, 16.8], [4.252, 0.664, 17.432], [2.784, 8.272, 13.157], [2.364, 2.869, 15.212], [1.598, 1.199, 19.181], [7.07, 10.164, 13.894], [8.032, 2.123, 17.76], [1.427, 9.961, 19.537], [10.577, 1.627, 15.665], [3.137, 5.157, 16.371], [4.672, 6.97, 17.872], [9.336, 6.659, 14.268], [2.484, 7.87, 15.818], [4.857, 3.523, 15.145], [1.522, 8.79, 18.246], [9.789, 4.777, 14.217], [4.079, 2.12, 18.431], [6.347, 2.182, 19.945], [9.292, 7.247, 19.76]]}, "run_times": ["melt and quench of 2 cells with the learned potential PET-MAD, 64 runs (174 atoms): 2,649 to 7,517 s each on 4 vCPUs (AMD EPYC, Intel Xeon).", "r²SCAN relaxation, 128 runs (174 atoms): 119 to 996 s each on 16 vCPUs (AMD EPYC, Intel Xeon).", "HSE06 single point, 4 runs (174 atoms): 611 to 1,104 s each on 16 vCPUs (AMD EPYC, Intel Xeon)."]}